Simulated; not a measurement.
{"formula": "Cs4K2BiP", "space_group": "P-6m2", "property": "band gap", "method": {"name": "HSE06, without phonons or spin–orbit coupling, but for the values that name the coupling", "program": "dft", "known_error": "In our tests on 56 compounds of Tl, Pb or Bi, HSE06 without spin–orbit coupling missed the measured gap by 0.5 eV on average, and was usually too wide."}, "notes": ["The change that spin–orbit coupling makes to the gap is from HSE06 made self-consistent with it.", "The gap with the coupling is the one to compare with measurement.", "In our tests on 16 gaps under 4 eV, HSE06 with the coupling was 0.2 eV narrower than measured on average, and it can be 1 eV narrower in an ionic crystal.", "The remaining notes are on the crystal's structure and ground state.", "The ground state's two gaps alone don't show whether spin–orbit coupling has inverted the bands."], "caution": "Some of these results are doubtful; see the notes after them.", "values": {"band_gap_eV": 0.57, "gap_type": "indirect", "valence_top_at": "M", "conduction_bottom_at": "Γ", "least_direct_gap_eV": 0.74, "least_direct_gap_at": "Γ", "band_gap_with_spin_orbit_eV": 0.31, "least_direct_gap_with_spin_orbit_eV": 0.37}, "structure": {"cell": {"a": 6.042, "c": 11.669}, "sites": [["Cs", "2g", 0, 0, 0.3417], ["Cs", "2h", "1/3", "2/3", 0.1767], ["K", "1e", "2/3", "1/3", 0], ["K", "1f", "2/3", "1/3", 0.5], ["Bi", "1a", 0, 0, 0], ["P", "1d", "1/3", "2/3", 0.5]], "relaxed_in": "r²SCAN+rVV10", "starting_structure": "a calculated one from the Open Quantum Materials Database"}, "ground_state": {"method": "r²SCAN+rVV10", "program": "dft", "energy_above_hull_meV_per_atom": 25, "band_gap_eV": 0.33, "band_gap_with_spin_orbit_eV": 0.14, "magnetic_order": "none"}, "notes_on_the_results": {"notes": ["In so narrow a gap the coupling may have inverted the bands, which this calculation doesn't check."]}, "run_times": {"this_property": ["HSE06 single point with band energies, 3 runs (8 atoms): from 14 s (18 k-points, bands at 2 k-points) to 99 s (75 k-points, bands at 5 k-points) on 16 vCPUs (Intel Xeon), summing to 2.3 min.", "HSE06+SOC single point with band energies, 3 runs (8 atoms, 32 k-points): from 2.2 min (bands at 1 k-point) to 4.7 min (bands at 3 k-points) on 16 vCPUs (Intel Xeon), summing to 11 min.", "Together these used 3.6 vCPU-hours."]}}